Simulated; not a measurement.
{"step": "NH3* + Cl* → NH2* + HCl*", "face": "Ni₂Al₃(10-11)", "about": "Part of a network of reactions for the thermal atomic layer deposition of Ni2Al3 on itself. The slab was cut from the crystal at rev-vdW-DF2's lattice (a = 4.023, c = 4.895 Å), and is 8.5 Å thick, with its lowest 56% of atoms held and Al outermost. In rev-vdW-DF2 it had the lowest surface energy of 27 endings of 9 low-index faces that aren't polar, each in its smallest cell, at chemical potentials midway between those of the film's equilibria with its two neighbouring solids. In rev-vdW-DF2's tests of this slab with Cl, CO and an adatom, a finer k-mesh than the energies' moved an energy of adsorption by up to 0.01 eV (0.9%), a wider cell (where the site was the same) by 0.01 eV (0.9%), and more held layers by 0.04 eV (2.9%), where the percentages are of those energies' mean size.", "method": "Plane-wave PAW DFT in our DFT code. rev-vdW-DF2 made the structures and vibrations, from starts that learned potentials proposed, and r²SCAN+rVV10, optB88-vdW and RPBE are single points on those structures. optB88-vdW is close kin to rev-vdW-DF2, so their agreement shows little, and RPBE has no dispersion, so it binds large fragments too weakly. A star marks what is adsorbed. Each fragment is alone in its cell on a clean face, where a film that grows is crowded and rough. Energies are electronic, with no zero-point energy unless they say so. The slab is Al60Ni30, with its lowest 50 atoms held, in a cell of 1.21 nm² by 25 Å, with a dipole correction. Its k-mesh is 2×2 shifted for structures and 3×3 for energies, which are extrapolated from a Gaussian smearing of 0.2 eV. Each energy had a search for lower electronic states. rev-vdW-DF2's also tested for a magnet, and the other methods have spin only where it found one. Wavenumbers are with the slab held still, so by the reduced mass the stretch of a bond to one of its atoms is too low, by up to about half where that atom is much the lighter. Reactants and products are each at their lowest found, and apart, from runs that aren't among those timed here. Atoms count as bonded within 1.22 times the sum of their covalent radii plus 0.1 Å, and hollows of different stacking aren't told apart.", "search": "The learned potential PET-MAD began 18 scans and 40 guesses with the bonds half made, and refined the lowest, which it also tried at 24 other places. Another learned potential climbed from 32 copies of the lowest tops. DFT tried 2 of the lowest paths, and a lower one may exist. Moves between sites and conformers are taken to be faster than the step. One calculator jumped between all these structures, which is the likely cause of any warning on its trajectory's energy.", "known_errors": ["Against 15 barriers of small molecules on Ru, Rh, Ir and NiAl, derived from measurements (three are those of functionals that match molecular beams, one of them RPBE), the mean absolute error was 0.41 eV (46% of the mean size) in rev-vdW-DF2, 0.50 (55%) in r²SCAN+rVV10, 0.35 (39%) in optB88-vdW and 0.16 (18%) in RPBE. On average rev-vdW-DF2 put the 7 from the gas 0.56 eV (77%) too low, the 5 splittings on the surface 0.29 eV (31%) too low and the 3 recombinations 0.28 eV (22%) too high. In rev-vdW-DF2, 29 differences between them of over 0.2 eV (0.87 on average) were 58% off, and 86% had the right sign. So rev-vdW-DF2 missed our pass mark (0.2 eV and 25%, with differences under 50% off and 85% right in sign). RPBE met it. Trends between faces are barely tested. No measured case had a halogen, a precursor or a large ligand, or was on Mo or a silicide.", "A random 162 steps were searched again on PET-MAD alone, about three times as hard and from another seed. In rev-vdW-DF2 its top was over 0.1 eV lower (about 14% of a typical barrier) in 24, and that much higher in 11. Only 10 of the lower ones were converged saddles that lead to the products, and those were at most 0.5 eV lower.", "As a test of the program alone, VASP made r²SCAN+rVV10 single points on the same structures for 1099 steps of smaller fragments without spin. Its barriers differed from our DFT code's by a mean 0.004 eV (0.6% of their mean size), and by at most 0.03."], "outcome": "The top is a saddle that was converged on DFT's forces, with a negative curvature along its mode. DFT relaxations from its two sides gave the structures before and after it. Those could stop at 0.05 eV/Å, so either may be a shelf and no true minimum.", "top_above_the_reactants_eV": {"rev-vdW-DF2": 1.6, "r²SCAN+rVV10": 1.71, "optB88-vdW": 1.6, "RPBE": 1.66, "range": "0.11 eV, 7% of their mean size (0.11 eV without RPBE)"}, "reaction_energy_eV": {"rev-vdW-DF2": 1.28, "r²SCAN+rVV10": 1.39, "optB88-vdW": 1.28, "RPBE": 1.25, "range": "0.14 eV, 11% of their mean size (0.11 eV without RPBE)", "signs": "agree"}, "rates": {"about": "By transition-state theory, at kT/h over the highest in free energy of the top and the two sides, with no tunnelling, diffusion or count of equivalent paths. Where two fragments meet, a constant is per site, and is to be multiplied by both coverages. The adsorbate's atoms vibrate harmonically on a rigid slab, with imaginary modes and those under 50 cm⁻¹ raised to that, which understates the entropy of what is loosely bound.", "°C": [200, 300, 400], "forward": {"rev-vdW-DF2_zero_point_change_to_the_top_eV": -0.14, "rev-vdW-DF2_prefactor_over_the_top_at_300_°C_per_s": "8.3e+11", "log10_rate_constant_per_s": {"rev-vdW-DF2": [-3.6, -0.9, 1.1], "r²SCAN+rVV10": [-4.8, -1.9, 0.2], "optB88-vdW": [-3.6, -0.9, 1.0], "RPBE": [-4.2, -1.4, 0.6], "range": [1.2, 1.0, 0.9], "range_without_RPBE": [1.2, 1.0, 0.9]}}, "backward": {"rev-vdW-DF2_zero_point_change_to_the_top_eV": 0.01, "rev-vdW-DF2_prefactor_over_the_top_at_300_°C_per_s": "6.5e+11", "log10_rate_constant_per_s": {"rev-vdW-DF2": [8.4, 9.0, 9.4], "r²SCAN+rVV10": [8.3, 8.9, 9.3], "optB88-vdW": [8.4, 9.0, 9.4], "RPBE": [7.5, 8.2, 8.7], "range": [0.9, 0.8, 0.7], "range_without_RPBE": [0.1, 0.1, 0.1]}}}, "in_rev-vdW-DF2": {"apart": {"NH3*": "N to 1 Al", "Cl*": "Cl to 2 Al", "HCl*": "no bond to the slab", "NH2*": "N to 2 Al"}, "along_the_path": {"before": {"eV_against_the_top_on_the_structures_mesh": -1.77, "parting_N1–H4_Å": 1.04, "forming_H4–Cl5_Å": 2.43, "bonded": "N to 1 Al; Cl to 1 Al"}, "top": {"eV_against_the_top_on_the_structures_mesh": 0.0, "parting_N1–H4_Å": 1.78, "forming_H4–Cl5_Å": 1.37, "bonded": "N to 2 Al; Cl to 1 Al"}, "after": {"eV_against_the_top_on_the_structures_mesh": -0.34, "parting_N1–H4_Å": 3.4, "forming_H4–Cl5_Å": 1.33, "bonded": "N to 2 Al"}}, "at_the_top": {"bonds_to_the_slab_Å": {"N1–Al(s)": [2.0, 2.35], "Cl5–Al(s)": [2.74]}, "own_bonds_Å": {"N1–H2": 1.03, "N1–H3": 1.03, "H4–Cl5": 1.37}, "bader_charge_e": -0.93, "bader_charges_e": {"N1": -1.48, "H2": 0.34, "H3": 0.34, "H4": 0.34, "Cl5": -0.48}, "work_function_eV": {"clean": 3.87, "with_it": 3.63}, "largest_move_of_a_slab_atom_Å": 0.38, "wavenumbers_cm-1": "164i 61 79 132 209 336 437 584 673 847 946 1485 1878 3274 3366", "structure_Å": "N1 0.00 0.00 1.80; H2 -0.51 -0.57 2.50; H3 0.86 0.32 2.27; H4 -1.46 0.89 2.31; Cl5 -2.77 1.15 2.64; Al(s) 0.24 -1.14 0.18; Al(s) -0.34 1.57 0.09; Al(s) -3.27 0.62 0.00"}}, "notes_on_the_results": {"doubts": ["The minimum just before the top, with the reactants side by side, lies 0.18 eV below them apart, so the barrier from there is that much higher."]}, "run_times": ["a search for a fragment's poses with the learned potential PET-MAD (94 atoms): 107 s on 16 vCPUs (AMD EPYC).", "a search for a step's saddles with the learned potential PET-MAD (95 atoms): 1,526 s on 16 vCPUs (AMD EPYC).", "rev-vdW-DF2 search for a saddle and its ends in our DFT code, with the learned potential PET-MAD choosing the steps (95 atoms): 1,900 s on 16 vCPUs (Intel Xeon).", "rev-vdW-DF2 relaxation of a slab in our DFT code (90 atoms): 31 s on 16 vCPUs (AMD EPYC).", "rev-vdW-DF2 single point on a slab in our DFT code, with a search for lower electronic states, 3 runs (90 to 95 atoms): 43 to 650 s each on 16 vCPUs (Intel Xeon).", "r²SCAN+rVV10 single point on a slab in our DFT code, with a search for lower electronic states, 2 runs (90 to 95 atoms): 134 to 135 s each on 16 vCPUs (AMD EPYC).", "optB88-vdW single point on a slab in our DFT code, with a search for lower electronic states, 2 runs (90 to 95 atoms): 32 to 74 s each on 16 vCPUs (AMD EPYC).", "RPBE single point on a slab in our DFT code, with a search for lower electronic states, 2 runs (90 to 95 atoms): 42 to 100 s each on 16 vCPUs (AMD EPYC, Intel Xeon).", "searches for saddles and their ends with a learned potential, and not DFT (95 atoms): 36 s on one shared H100.", "rev-vdW-DF2 force constants of an adsorbate by finite differences in our DFT code (95 atoms): 386 s on 16 vCPUs (AMD EPYC)."]}